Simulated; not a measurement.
{"formula": "RuPSe", "space_group": "P2_1/c", "property": "Bader charges", "method": {"name": "r²SCAN, with Bader's analysis of the density", "program": "our DFT code", "known_error": "In our tests on over 100 crystals, our DFT code's and VASP's mean charges of an element differed by 0.01 e in the median, and by about 0.3 e at most, in perchlorates, where our DFT code's match a calculation with all the electrons."}, "notes": ["A Bader charge is not an oxidation state: in a salt it's usually smaller, and in an alloy it also counts how the atoms share the space.", "Our own script averages the atoms' charges, and gives any maximum of the density on a bond between two like atoms of a non-metal or metalloid to those atoms."], "caution": "The crystal's structure or ground state is in some doubt; see the notes after the results.", "structure": {"cell": {"a": 5.936, "b": 5.948, "c": 6.017, "beta": 112.02}, "sites": [["Ru", "4e", 0.2355, 0.0099, 0.2102], ["P", "4e", 0.3553, 0.1283, 0.6202], ["Se", "4e", 0.1657, 0.6235, 0.308]], "relaxed_in": "r²SCAN", "starting_structure": "a calculated one from the Materials Project"}, "values": {"mean_charges_e": {"Ru": 0.29, "P": -0.04, "Se": -0.25}, "mean_basin_volumes_Å3": {"Ru": 14.8, "P": 16.0, "Se": 18.5}}, "ground_state": {"method": "r²SCAN", "program": "our DFT code", "energy_above_hull_meV_per_atom": 157, "magnetic_order": "none"}, "notes_on_the_results": {"notes": ["The remaining notes are on the crystal's structure and ground state.", "The crystal lies 157 meV per atom above another structure of this formula, one from our own calculations in space group P2_1/c too but with its atoms arranged differently.", "In r²SCAN, a gap as narrow as this crystal's is often half the real one, or less."]}, "run_times": {"this_property": ["Our DFT code, r²SCAN single point with Bader charges (12 atoms, 192 k-points): 75 s on 4 vCPUs (Intel Xeon)."]}}